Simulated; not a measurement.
{"formula": "Ca3Ga3TaSi2O14", "space_group": "P321", "property": "surface energy and band edges", "of": {"face": "(1 0 -1 1)", "terminations": ["O, with CaO at 1.01 Å and Ga at 1.76 Å beneath it as cut", "O, with O at 0.23 Å, Ga at 0.73 Å, CaO at 1.01 Å, O at 1.23 Å and Ga at 1.77 Å beneath it as cut"]}, "method": {"name": "r²SCAN on a slab", "program": "dft"}, "notes": ["The cut isn't flat, but goes round some atoms.", "The cut breaks 15.8 Ca–O (2.35 to 2.87 Å), 4.3 Ta–O (1.98 Å) and 1.4 Ga–O (1.86 Å) bonds per nm², for the two new faces together.", "The slab's two sides differ, so its energy and stress are their means, and any pair of numbers is in the order of the terminations.", "The slab is bare and stoichiometric. A learned potential (PET-OMat) chose its cut.", "The values leave out spin–orbit coupling.", "The remaining notes are on the crystal's structure and ground state.", "In a wide-gap oxide of Ti, V, Nb, Ta, Mo or W, the gap in r²SCAN is typically 0 to 15% below the measured edge of absorption, by our tests."], "caution": "Some of these results are doubtful; see the notes after them.", "structure": {"cell": {"a": 8.105, "c": 4.978}, "sites": [["Ca", "3e", 0.4235, 0, 0], ["Ga", "3f", 0.7448, 0, 0.5], ["Ta", "1a", 0, 0, 0], ["Si", "2d", "1/3", "2/3", 0.5511], ["O", "2d", "1/3", "2/3", 0.2304], ["O", "6g", 0.0846, 0.2252, 0.2361], ["O", "6g", 0.1554, 0.679, 0.6903]], "relaxed_in": "r²SCAN", "starting_structure": "a measured one from the Crystallography Open Database", "slab": {"atoms": 115, "thickness_A": 20.3, "surface_cell": {"a": 8.11, "b": 9.51, "gamma": 64.8}}}, "values": {"mean_surface_energy_J_per_m2": null, "ionisation_energy_eV": null, "electron_affinity_eV": null}, "ground_state": {"method": "r²SCAN", "program": "dft", "energy_above_hull_meV_per_atom": 4, "magnetic_order": "none"}, "notes_on_the_results": {"notes": ["As cut, the slab has an electric field inside, from a polar cut or from charge that passes between its sides, and it wasn't relaxed. Another termination of this face needn't have one. Such a field tilts a slab's levels, and makes its energy depend on its thickness. So its figures are unreliable, and none is given as a value."], "on_the_method": {"known_error": "None applies, since it gives no value."}}, "run_times": {"this_property": ["The learned potential PET-OMat, first guess at the structure, which DFT may not use (23 atoms): 11 s on 4 vCPUs (AMD EPYC).", "The learned potential PET-OMat, screening and relaxations of candidate slabs, 5 runs (at most 128 atoms): from 2.2 min (1 face) to 8.9 min (13 faces) on 16 vCPUs, summing to 20 min.", "r²SCAN relaxation in a fixed cell (46 atoms, 8 k-points, cell with vacuum, 7 steps): 1.7 min on 4 vCPUs (Intel Xeon 6975P-C).", "r²SCAN single point, 3 runs: from 28 s (23 atoms, 72 k-points) to 80 s (23 atoms, 60 k-points) on 4 vCPUs, summing to 2.8 min.", "r²SCAN relaxation in a fixed cell, 4 runs (cell with vacuum): from 66 s (69 atoms, 8 k-points, 7 steps) to 17 min (115 atoms, 24 k-points, 8 steps) on 16 vCPUs (Intel Xeon), summing to 25 min.", "r²SCAN single point, 20 runs: from 49 s (69 atoms, 10 k-points, cell with vacuum) to 16 min (115 atoms, 44 k-points, cell with vacuum) on 16 vCPUs (Intel Xeon), summing to 1.9 h.", "r²SCAN single point, 4 runs: from 21 s (23 atoms, 60 k-points) to 70 s (46 atoms, 6 k-points, cell with vacuum) on 4 vCPUs (Intel Xeon), summing to 2.7 min.", "r²SCAN single point with band energies (69 atoms, 15 k-points, bands at 22 k-points, cell with vacuum): 2.1 min on 16 vCPUs (Intel Xeon).", "r²SCAN single point with band energies, 2 runs (23 atoms, 36 k-points, bands at 1 k-point): 24 s each on 4 vCPUs (Intel Xeon).", "HSE06 single point with band energies (23 atoms, 36 k-points, bands at 5 k-points): 36 s on 16 vCPUs (AMD EPYC).", "HSE06 single point, 2 runs (cell with vacuum): 87 s (46 atoms, 6 k-points) and 5.2 min (69 atoms, 10 k-points) on 16 vCPUs (Intel Xeon).", "Together these used 45 vCPU-hours.", "These runs were for 7 cuts of its faces together."]}}